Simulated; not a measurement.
{"material": "amorphous Sb₂₅Te₇₅", "family": "chalcogenide glasses", "design": {"Ge": 0, "As": 0, "Sb": 25, "Si": 0, "Ga": 0, "chalcogens": {"Te": 100}}, "nominal_atomic_percent": {"Sb": 25, "Te": 75.0}, "method": "One small cell of this glass, which a learned potential quenched from the melt. r²SCAN-D3 in the DFT code relaxed the atoms without spin, in a cell whose volume the potential had set, and HSE06 was run on the result. A gap lies between a cell's highest filled and lowest empty levels at Γ. The gap without tail states leaves about four orbitals per hundred atoms out of each band. The formation energy is from the elements' crystals, with no correction. The quench is many orders of magnitude faster than any real melt's, and the glass has no hydrogen or pores, so a deposited film may be denser or lighter. This composition may crystallise or unmix when it is really melted. In tests r²SCAN-D3 lowered the potential's resting cells by 20 to 75 meV/atom, so the potential's structures are approximate. No glass with Sb and without Ge was compared with measurements. In such selenides this potential has given Sb four Se at 2.72 Å, where measured Ge–Ga–Sb–Se glasses have three at 2.58 Å, so this network may be its artefact.", "check_against_measurements": "None of these values has been checked against measurements.", "atoms_in_the_cell": {"Sb": 20, "Te": 60}, "shows_crystalline_order": false, "formation_energy_ev_per_atom": 0.025, "r2scan_gap_ev": 0.196, "r2scan_gap_without_tail_states_ev": 0.843, "hse06_gap_ev": 0.312, "hse06_gap_without_tail_states_ev": 1.106, "relaxation": {"converged": true, "steps": 26, "energy_change_ev": -3.861, "largest_force_left_ev_per_angstrom": 0.042}, "structure_from_the_learned_potential": {"cubic_cell_side_angstrom": 14.024, "positions_angstrom": {"Sb": [[7.01, 2.865, 7.011], [6.066, 1.371, 0.517], [1.444, 7.283, 8.763], [1.624, 4.172, 5.987], [13.695, 7.836, 12.813], [11.422, 1.377, 9.213], [9.618, 13.397, 12.29], [8.444, 13.405, 4.877], [2.199, 7.731, 4.607], [7.191, 8.76, 5.108], [11.617, 3.996, 11.984], [0.86, 0.139, 5.908], [14.002, 11.418, 9.384], [8.398, 11.385, 8.383], [5.48, 7.937, 10.946], [13.205, 2.559, 2.92], [9.917, 7.559, 8.166], [3.571, 5.506, 13.609], [9.041, 2.84, 3.092], [11.128, 7.025, 3.81]], "Te": [[1.256, 4.512, 3.053], [1.643, 1.366, 13.828], [1.945, 10.517, 5.546], [3.789, 13.185, 3.044], [13.03, 8.189, 10.008], [9.705, 6.186, 11.869], [7.776, 5.04, 5.097], [0.743, 11.5, 12.152], [7.93, 4.427, 9.249], [6.15, 5.662, 12.467], [3.998, 6.023, 6.855], [5.27, 12.668, 6.291], [11.647, 0.759, 13.864], [0.817, 0.138, 8.87], [4.596, 6.898, 1.977], [12.625, 11.197, 0.7], [13.123, 2.466, 5.807], [8.661, 9.987, 1.542], [10.354, 0.281, 2.834], [10.707, 10.476, 12.528], [12.188, 4.485, 9.219], [6.713, 11.059, 3.428], [10.536, 5.309, 6.006], [10.87, 7.69, 13.877], [3.816, 12.667, 0.272], [2.999, 2.597, 11.646], [6.378, 9.621, 13.07], [5.188, 4.497, 3.398], [4.203, 9.804, 0.737], [1.032, 0.059, 2.852], [3.279, 1.838, 5.959], [7.112, 6.953, 8.035], [1.116, 4.397, 9.216], [6.594, 1.305, 3.921], [6.785, 12.555, 10.445], [13.981, 6.912, 6.183], [3.531, 2.867, 1.585], [12.198, 12.761, 5.749], [8.053, 3.373, 0.518], [0.524, 8.03, 2.248], [5.45, 0.228, 8.609], [9.105, 1.954, 10.819], [10.997, 12.518, 9.468], [8.842, 9.346, 10.322], [5.631, 1.784, 11.727], [13.165, 10.21, 6.243], [9.466, 1.517, 6.645], [4.124, 4.343, 9.159], [11.34, 4.774, 2.012], [0.908, 10.761, 2.5], [0.015, 5.065, 13.076], [11.015, 10.67, 2.943], [7.769, 13.029, 0.425], [9.811, 9.498, 6.039], [13.297, 1.137, 11.578], [2.747, 7.702, 11.781], [2.667, 10.584, 8.616], [3.367, 11.757, 11.237], [5.78, 10.076, 7.422], [8.456, 7.226, 2.72]]}}, "structure_relaxed_by_dft": {"cubic_cell_side_angstrom": 14.024, "positions_angstrom": {"Sb": [[6.845, 2.419, 7.395], [6.237, 0.971, 0.82], [1.429, 7.382, 8.817], [1.423, 4.315, 6.233], [13.78, 8.323, 12.608], [11.776, 1.344, 9.293], [9.791, 13.98, 12.901], [8.091, 13.184, 5.0], [1.98, 7.549, 4.393], [7.059, 8.709, 4.95], [11.651, 4.106, 12.019], [1.158, 0.311, 5.939], [13.769, 11.324, 9.214], [7.932, 11.14, 8.605], [5.445, 7.246, 10.745], [13.295, 2.765, 2.934], [9.805, 7.222, 7.842], [3.352, 5.054, 13.384], [9.102, 3.011, 3.076], [11.15, 6.922, 3.573]], "Te": [[1.514, 4.728, 3.315], [2.079, 1.37, 0.101], [2.086, 10.264, 5.709], [3.772, 12.969, 2.953], [12.883, 8.3, 9.905], [9.794, 6.363, 12.189], [7.573, 4.902, 5.137], [0.191, 11.677, 12.133], [8.192, 4.2, 9.17], [6.106, 5.611, 12.944], [3.738, 6.279, 6.823], [5.449, 12.859, 6.24], [12.055, 1.063, 0.253], [0.697, 0.214, 8.745], [4.751, 7.373, 2.778], [12.33, 11.244, 1.079], [13.144, 2.419, 5.787], [8.662, 9.605, 1.383], [10.867, 0.78, 3.027], [10.68, 11.471, 11.897], [12.057, 4.413, 9.185], [6.722, 10.922, 3.102], [10.592, 5.152, 5.725], [11.128, 8.208, 13.814], [3.961, 12.353, 0.184], [3.291, 2.762, 11.54], [6.487, 9.46, 12.45], [4.976, 4.848, 3.938], [4.274, 9.595, 0.241], [1.223, 0.03, 2.524], [3.35, 2.02, 6.172], [7.023, 6.759, 7.449], [1.052, 4.425, 9.288], [6.685, 1.313, 3.763], [6.318, 11.988, 10.882], [13.767, 6.851, 6.349], [4.009, 2.913, 1.465], [12.204, 12.621, 5.159], [8.274, 2.927, 0.398], [0.42, 7.959, 2.094], [5.583, 0.519, 9.304], [9.225, 2.059, 10.768], [10.724, 12.414, 9.3], [8.771, 8.927, 10.135], [6.01, 1.996, 11.677], [13.344, 10.26, 6.172], [9.241, 1.062, 6.9], [4.076, 4.477, 9.083], [11.421, 4.698, 1.824], [0.749, 10.742, 2.201], [14.018, 5.426, 12.871], [10.718, 10.916, 3.331], [8.278, 12.765, 0.849], [9.629, 9.566, 6.227], [13.388, 1.423, 11.677], [2.777, 7.514, 11.599], [2.565, 10.604, 8.871], [2.905, 12.002, 11.321], [5.48, 10.105, 6.941], [8.425, 7.034, 2.546]]}}, "run_times": ["a learned potential's quench at 0.5 K/ps in LAMMPS, 4 melts to a run, 4 runs (400 atoms): 4,208 to 5,736 s each on 4 vCPUs (AMD EPYC, Intel Xeon).", "a learned potential's quench of 6 small cells in LAMMPS (80 atoms): 251 s on 4 vCPUs (AMD EPYC).", "r²SCAN-D3 relaxation, 6 runs (80 atoms): 159 to 690 s each on 16 vCPUs (AMD EPYC, Intel Xeon).", "r²SCAN-D3 single point, 6 runs (80 atoms): 11 to 33 s each on 16 vCPUs (AMD EPYC, Intel Xeon).", "HSE06 single point, 6 runs (80 atoms): 32 to 87 s each on 16 vCPUs (AMD EPYC, Intel Xeon)."]}